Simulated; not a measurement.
{"formula": "Cu3N", "space_group": "Pm-3m", "property": "point defect", "of": {"defect": "Cr on Cu's site"}, "method": {"name": "HSE06 supercell at one k-point, with the atoms held where r²SCAN left them after a search in PBEsol, and corrected for its size", "program": "VASP 6.6.1, with our DFT code for the band gap and the permittivities, and pydefect 0.10.1 for the correction", "known_error": "Twelve levels of V to Ni in five semiconductors, none an oxide or halide, lay 0.2 eV too near the valence band on average and up to 0.75."}, "notes": ["VASP then ran HSE06 on one of the defect's structures and on the perfect cell, with the atoms held. Those are the states that were stable in r²SCAN or might become so, and the hybrid hasn't tested any other charge. The valence-band top is the perfect cell's highest level, moved by r²SCAN's step from its k-point to the true top, and the gap of 0.9 eV is HSE06's by our DFT code.", "Where Cr has a partly filled d or f shell, its levels are less sure, since its structures and spins are r²SCAN's, and a hybrid too can misplace such a shell.", "Only the nearest neighbours are listed, so longer bonds may be left out."], "caution": "The crystal's structure or ground state is in some doubt; see the notes after the results.", "values": {"host_band_gap_eV": 0.87, "stable_charges": [0], "transition_levels": []}, "structure": {"cell": {"a": 3.788}, "sites": [["Cu", "3c", 0, 0.5, 0.5], ["N", "1b", 0.5, 0.5, 0.5]], "relaxed_in": "r²SCAN", "starting_structure": "a measured one from the Crystallography Open Database"}, "ground_state": {"method": "r²SCAN", "program": "our DFT code", "energy_above_hull_meV_per_atom": 242, "magnetic_order": "none"}, "notes_on_the_results": {"notes": ["Charges from +3 to −1 were calculated, in a supercell of 64 atoms whose images lie 10.7 Å apart. There, at one mean-value k-point, away from Γ, VASP relaxed 23 defect structures with PBEsol, and then, with r²SCAN, the best at each charge that the defect held. A relaxation stops, often at its first step in the second functional, once it is predicted to gain under 4 meV more in the first or 8 meV in the second, and that gain is counted. One that runs out of steps may have up to 50 meV left. The size correction (after Kumagai and Oba) uses a static permittivity of 12.9.", "The defect is neutral at every Fermi level, with no level found in the gap. No positive state was found to be stable in the gap. No negative state was found to be stable in the gap.", "Counting from the valence-band top, the study from r²SCAN's energies, in the same gap, has no level in the gap.", "At a charge of 0, with five unpaired electrons and 87% of the atoms' spin on one Cr, it has 2 N at 2.00 Å, where Cu had 2 N at 1.89 Å.", "The remaining notes are on the crystal's structure and ground state.", "Learned potentials relaxed some other structures of this formula and put them higher, and DFT didn't calculate them, so one may still be lower.", "In r²SCAN, a gap as narrow as this crystal's is often half the real one, or less."]}, "run_times": {"this_property": ["Our DFT code, r²SCAN single point (4 atoms, 256 k-points): 4 s on 4 vCPUs (AMD EPYC).", "Our DFT code, HSE06 single point with band energies (4 atoms, 256 k-points, bands at 1 k-point): 12 s on 16 vCPUs (AMD EPYC).", "Our DFT code, HSE06 single point (4 atoms, 256 k-points): 6 s on 16 vCPUs (AMD EPYC).", "Our DFT code, r²SCAN single point with band energies (4 atoms, 500 k-points, bands at 4 k-points): 5 s on 4 vCPUs (AMD EPYC).", "Our DFT code, r²SCAN DFPT Γ-point phonons, permittivity and Born charges with their ground state (4 atoms, 500 k-points, 5,324-point k-mesh for the density and further k-points of its own for the field's response): 89 s on 4 vCPUs (Intel Xeon).", "pydefect, finite-size charge corrections, 25 runs: 2 to 4 s each on 4 vCPUs (AMD EPYC), summing to 71 s.", "Its runs, timed or not, include those on the perfect crystal, and the semilocal search for the defect's structures."]}}